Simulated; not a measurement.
{"formula": "Ca2P2O7·2H2O", "space_group": "P-1", "property": "Seebeck coefficient against doping and temperature", "of": {"carriers": "electrons"}, "method": {"name": "Boltzmann equation at a constant relaxation time, on r²SCAN's bands with spin–orbit coupling", "program": "The DFT code and BoltzTraP2 26.3.1", "known_error": "In our only tests with gaps over 1 eV in r²SCAN, on three oxides and TiCoSb, whose gaps reach 2.2 eV, it fell short of all 14 measured coefficients, typically by a third. Our checks add no k-points between the lines that a note describes, so a value can occasionally be off by several times what they show, above all where many bands cross near an edge, as in a supercell."}, "notes": ["Each mass is that of one parabolic band with as many electrons and the same conductivity or Seebeck coefficient.", "The values without an axis are for grains of all orientations side by side. In so low a symmetry the axes are the conductivity's principal ones, which are found anew at each doping and temperature.", "While one sign of carrier conducts, the coefficient depends on how the relaxation time changes with energy, and not on its length. The second set of values has scattering in proportion to the density of states, which in doped crystals missed measurements by more, nearly always falling short, and sometimes had the wrong sign.", "The highest power factor is sought among the dopings of 10¹⁷ to 10²¹ per cm³ that give the coefficient the carriers' own sign, and leave the Fermi level within 0.5 eV of the gap.", "Doping only moves the Fermi level in the static crystal's bands, which is crude at 10²¹ per cm³. Phonon drag and polarons are left out, and whether the crystal can be so doped or so heated isn't calculated.", "The remaining notes are on the crystal's structure and ground state.", "The gap in r²SCAN is typically 20 to 30% too narrow, by our tests."], "caution": "Some of these results are doubtful; see the notes after them.", "structure": {"cell": {"a": 6.679, "b": 7.322, "c": 8.213, "alpha": 85.09, "beta": 77.26, "gamma": 72.56}, "sites": [["Ca", "2i", 0.1905, 0.2523, 0.0057], ["Ca", "2i", 0.2384, 0.6404, 0.2565], ["H", "2i", 0.1646, 0.2729, 0.5224], ["H", "2i", 0.1919, 0.0893, 0.6356], ["H", "2i", 0.1735, 0.0533, 0.3544], ["H", "2i", 0.3995, 0.9863, 0.2432], ["P", "2i", 0.2406, 0.5078, 0.6864], ["P", "2i", 0.3334, 0.7879, 0.8534], ["O", "2i", 0.0222, 0.5118, 0.7992], ["O", "2i", 0.101, 0.1673, 0.5615], ["O", "2i", 0.1588, 0.7605, -0.0008], ["O", "2i", 0.2483, 0.9996, 0.2444], ["O", "2i", 0.248, 0.4783, 0.5061], ["O", "2i", 0.2762, 0.7165, 0.6919], ["O", "2i", 0.3221, 0.9975, 0.8152], ["O", "2i", 0.4108, 0.3627, 0.7637], ["O", "2i", 0.4427, 0.3306, 0.1296]], "relaxed_in": "r²SCAN", "starting_structure": "a measured one from the Crystallography Open Database"}, "values": {"net_doping_per_cm3": [1e+18, 1e+19, 1e+20, 1e+21], "seebeck_coefficient_microvolt_per_K": {"300 K": [-415, -223, -74, null], "600 K": [-505, -309, -132, null], "900 K": [-558, -361, -175, null]}, "seebeck_coefficient_with_scattering_by_density_of_states_microvolt_per_K": {"300 K": [-370, -182, -48, null], "600 K": [-457, -263, -94, null], "900 K": [-508, -312, -130, null]}, "seebeck_coefficient_by_axis_microvolt_per_K": {"best conducting": {"300 K": [-415, -223, -74, null], "600 K": [-505, -309, -133, null], "900 K": [-559, -362, -176, null]}, "second": {"300 K": [-415, -223, -74, null], "600 K": [-505, -309, -132, null], "900 K": [-557, -360, -174, null]}, "third": {"300 K": [-415, -223, -74, null], "600 K": [-505, -309, -132, null], "900 K": [-558, -361, -175, null]}}, "conductivity_over_relaxation_time_1e18_per_ohm_m_s": {"300 K": [0.051, 0.51, 4.9, null], "600 K": [0.05, 0.49, 4.8, null], "900 K": [0.048, 0.48, 4.7, null]}, "conductivity_over_relaxation_time_by_axis_1e18_per_ohm_m_s": {"best conducting": {"300 K": [0.055, 0.55, 5.3, null], "600 K": [0.053, 0.53, 5.2, null], "900 K": [0.052, 0.52, 5.0, null]}, "second": {"300 K": [0.051, 0.51, 4.9, null], "600 K": [0.049, 0.49, 4.8, null], "900 K": [0.048, 0.47, 4.6, null]}, "third": {"300 K": [0.047, 0.47, 4.5, null], "600 K": [0.046, 0.46, 4.4, null], "900 K": [0.044, 0.44, 4.3, null]}}, "fermi_level_above_the_conduction_band_bottom_eV": {"300 K": [-0.06, 0.01, 0.14, null], "600 K": [-0.17, -0.05, 0.12, null], "900 K": [-0.31, -0.13, 0.09, null]}, "conductivity_mass_in_electron_masses": {"300 K": [0.55, 0.55, 0.58, null], "600 K": [0.57, 0.57, 0.59, null], "900 K": [0.59, 0.59, 0.61, null]}, "seebeck_mass_in_electron_masses": {"300 K": [0.54, 0.54, 0.55, null], "600 K": [0.55, 0.55, 0.55, null], "900 K": [0.55, 0.55, 0.56, null]}, "highest_power_factor_over_relaxation_time_1e10_W_per_m_K2_s": {"300 K": 3.1, "600 K": 8.4, "900 K": 15}, "doping_at_that_power_factor_per_cm3": {"300 K": 4e+19, "600 K": 1e+20, "900 K": 2e+20}, "seebeck_coefficient_at_that_power_factor_microvolt_per_K": {"300 K": -131, "600 K": -135, "900 K": -138}, "gap_of_these_bands_eV": 5.88}, "ground_state": {"method": "r²SCAN", "program": "dft", "energy_above_hull_meV_per_atom": 6, "magnetic_order": "none"}, "notes_on_the_results": {"notes": ["The bands have a gap of 5.88 eV, against a gap of 5.88 eV without spin–orbit coupling.", "Within 0.3 eV of their bottom, the conduction bands have minima at Γ (one valley).", "The sums count the calculated bands' states within 1.2 eV of the band edges, with BoltzTraP2's limit on the Fermi function's argument (fd._FD_XMAX) set to 60. For the second set, our script finds the mean squared velocity at each energy in bins of 0.005 meV, on up to eight randomly shifted k-meshes.", "BoltzTraP2 interpolated the bands from 494 k-points that symmetry leaves distinct, and misses further points near the edges by about 1 meV. The crystal's lattice planes lie up to 8.0 Å apart, so each k-point near a band edge was put on a line of 12 across the zone, at right angles to those planes. As a check, the sums were repeated with lines of half as many, and with a Fourier series that is smoother from one line to the next, each time with other random shifts. That changes the given tables of Seebeck coefficients and conductivities by 3% or less, with a coefficient's size taken as at least 86 μV/K and at most 500.", "A null Seebeck coefficient at one doping is where the Fermi level would lie over 0.5 eV beyond the gap, which wasn't calculated."]}, "run_times": {"this_property": ["r²SCAN+SOC single point with band energies, 3 runs (34 atoms, 32 k-points): from 19 s (bands at 7 k-points) to 73 s (bands at 93 k-points) on 16 vCPUs (AMD EPYC), summing to 2.2 min.", "r²SCAN+SOC single point with band energies, 2 runs (34 atoms, 32 k-points): 1.8 min (bands at 190 k-points) and 5.7 min (bands at 189 k-points) on 16 vCPUs (Intel Xeon).", "BoltzTraP2, band interpolation and Boltzmann transport, 3 runs (34 atoms, 14 bands): from 18 s (494 irreducible k-points) to 21 s (266 irreducible k-points) on 4 vCPUs (AMD EPYC), summing to 58 s.", "BoltzTraP2, band interpolation and search for valleys (34 atoms, 14 bands, 121 irreducible k-points): 3 s on 4 vCPUs (AMD EPYC).", "Together these used 2.7 vCPU-hours."]}}